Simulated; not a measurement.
{"formula": "Ni2RuIr2", "space_group": "Immm", "property": "orbital make-up of the electronic states", "method": {"name": "r²SCAN, with Löwdin's projections of the states", "program": "our DFT code", "known_error": "In our tests on 61 crystals, our DFT code and VASP agreed within 0.05 eV on a centre and 1 point on a share nine times in ten, but another choice of orbitals often changes a share by 10 to 60% of itself, and typically moves a centre by 0.1 eV, or by 0.3 for an early metal's d and 0.7 for a metal's p."}, "notes": ["Our DFT code projects the states on free atoms' orbitals, made orthogonal by Löwdin's method, and our own script averages over energy, so counts and shares are approximate.", "A shell's centre is the mean energy of the middle 80% of its filled states, over all its element's atoms, and its marks are the means around their 10% and 90% points. Its count includes its share of the bonds, so a formally empty shell has one too.", "Energies are from the Fermi level, and states are counted down to −12 eV. A shell may have gaps between its marks, so its centre is a mean and needn't be a level. Weight in a distant band can pull a mark far out, and the centre too.", "Densities of states are of both spins, and are converged to about 5%, except beside narrow peaks and in dips. Those at the Fermi level are averaged over about 0.1 eV, so beside a steep edge they take in its tail.", "The rest of the states lies in shells that aren't named, such as most elements' outer s, or in no orbital, as between the atoms. Most metals' empty p shells aren't projected on, so their neighbours' counts and shares take in part of that weight.", "These states are calculated without spin–orbit coupling, which would split Ir 5d.", "The remaining notes are on the crystal's structure and ground state.", "r²SCAN can give a metal moments that are too large, or that the real one lacks, and can choose the wrong order."], "values": {"filled_shells": {"Ni 3d": {"electrons_per_atom": 8.8, "centre_eV": -2.11, "lower_mark_eV": -4.2, "upper_mark_eV": -0.6}, "Ru 4d": {"electrons_per_atom": 7.2, "centre_eV": -3.49, "lower_mark_eV": -6.4, "upper_mark_eV": -0.8}, "Ir 5d": {"electrons_per_atom": 7.9, "centre_eV": -3.75, "lower_mark_eV": -6.2, "upper_mark_eV": -0.8}}, "states_at_the_fermi_level_per_eV_per_atom": 1.21, "mean_states_per_eV_per_atom_in_ranges_from_the_fermi_level": {"−1.5 to 0 eV": 1.44, "−0.3 to 0 eV": 1.17, "0 to 0.3 eV": 1.14, "0 to 1.5 eV": 0.94}, "shares_at_the_fermi_level_percent": {"Ni 3d": 43, "Ir 5d": 35, "Ru 4d": 17, "the rest": 5}, "states_at_the_fermi_level_per_eV_per_atom_of_its_element": {"Ni 3d": 1.3, "Ru 4d": 1.01, "Ir 5d": 1.06}}, "structure": {"cell": {"a": 2.664, "b": 3.703, "c": 12.927}, "sites": [["Ni", "4i", 0, 0, 0.2028], ["Ru", "2a", 0, 0, 0], ["Ir", "4i", 0, 0, 0.3955]], "relaxed_in": "r²SCAN", "starting_structure": "a calculated one from the Alexandria database"}, "ground_state": {"method": "r²SCAN", "program": "our DFT code", "energy_above_hull_meV_per_atom": 59, "magnetic_order": "ferromagnetic"}, "notes_on_the_results": {"notes": ["Within 1.5 eV of the Fermi level the density of states, per eV and atom and averaged over about 0.1 eV, is highest (1.81) at the lower end of that range. Within 1.5 eV of the Fermi level it is lowest (0.54) at the upper end of that range."]}, "run_times": {"this_property": ["Our DFT code, r²SCAN single point with density of states (5 atoms, 14×14×14 k-mesh, 25×25×25 k-mesh for the density of states, spin-polarised): 94 s on 16 vCPUs (AMD EPYC)."]}}